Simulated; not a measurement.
{"series": "Exchange of hydroxide, oxide or water for L, with a charge of 0, to give Mo(VI) with 3 × L, at a net charge of −2", "what_changes": "the ligand L", "about": "These values are gathered from the members' own records, and the series may have further members that aren't given here. A pair of members is compared in the methods that have both. The methods disagree on it if two put it in opposite orders, each by more than any stated margin, and it's otherwise too close to tell if one is within that margin. Signs are counted likewise. A percentage is null where the mean size is within the margin. Agreement between methods doesn't show that they're right.", "quantities": [{"quantity": "log₁₀ K of exchange, with 12 outer waters", "methods_and_checks": ["Single points in def2-TZVPD and SMD water, with any CCSD(T) in a local approximation (DLPNO) and near its basis limit, on B3LYP-D4's structures and vibrations of the lowest forms that a learned potential proposed, at 25 °C. Any CCSD(T) has ωB97M-V's outer waters. All methods share their arrangements, which scatter by about 6 kJ/mol a solute, so small differences between members may be chance. We found too few measured constants of this sort to check it. As a rough guide, this is the check of our binding constants. Against 553 binding constants that were measured, or follow from measured constants, ωB97M-V's values with 12 outer waters were 2.5 powers of ten off on average (50% of their mean size), with a mean error of +1.8.", {"for": ["fluoride, as HF", "peroxide, as H₂O₂"], "about": "The local approximation can err more for a metal's oxo ions than for other species. On seven such reactions it was within 0.04 eV of canonical CCSD(T) for four, and off by 1.0, 2.2 and 2.3 powers of ten for the rest, the last being for HMnO₄'s pKa with no outer waters, which it puts at −2.0 against the canonical −4.3 (about 50% off)."}], "members": [{"member": "fluoride, as HF", "note": "[MoO₃F₂(H₂O)]²⁻ + HF ⇌ [MoO₂F₃(OH)]²⁻ + H₂O.", "ωB97M-V": 1.5, "PBE0-D3(BJ)": -0.1, "r²SCAN-D4": -0.5, "CCSD(T)": 0.3}, {"member": "oxalate, as C₂H₂O₄", "note": "[MoO₂(C₂O₄)₂]²⁻ + C₂H₂O₄ ⇌ [MoO₂(C₂HO₄)₂(C₂O₄)]²⁻.", "ωB97M-V": -5.6, "PBE0-D3(BJ)": -5.1, "r²SCAN-D4": -6.0}, {"member": "peroxide, as H₂O₂", "note": "[MoO₂(O₂)₂]²⁻ + H₂O₂ ⇌ [MoO(O₂)₃]²⁻ + H₂O.", "ωB97M-V": 1.7, "PBE0-D3(BJ)": -0.6, "r²SCAN-D4": 2.0, "CCSD(T)": 3.1}], "agreement": {"margin": 0.5, "all methods": {"on_each_member's_sign": {"agree": 1, "disagree": 1, "too_close_to_tell": 1}, "on_each_pair's_order": {"agree": 2, "disagree": 0, "too_close_to_tell": 1}}, "PBE0-D3(BJ) against ωB97M-V": {"on_each_member's_sign": {"agree": 1, "disagree": 1, "too_close_to_tell": 1}, "on_each_pair's_order": {"agree": 2, "disagree": 0, "too_close_to_tell": 1}, "mean_difference": -1.13, "mean_absolute_difference_as_percent_of_the_mean_size": 50.0, "mean_absolute_difference_in_changes_between_members_as_percent_of_their_mean_size": 38.4}, "r²SCAN-D4 against ωB97M-V": {"on_each_member's_sign": {"agree": 2, "disagree": 0, "too_close_to_tell": 1}, "on_each_pair's_order": {"agree": 2, "disagree": 0, "too_close_to_tell": 1}, "mean_difference": -0.7, "mean_absolute_difference_as_percent_of_the_mean_size": 30.7, "mean_absolute_difference_in_changes_between_members_as_percent_of_their_mean_size": 31.5}, "CCSD(T) against ωB97M-V": {"on_each_member's_sign": {"agree": 1, "disagree": 0, "too_close_to_tell": 1}, "on_each_pair's_order": {"agree": 0, "disagree": 0, "too_close_to_tell": 1}, "mean_difference": 0.1, "mean_absolute_difference_as_percent_of_the_mean_size": 81.2, "mean_absolute_difference_in_changes_between_members_as_percent_of_their_mean_size": null}}}, {"quantity": "log₁₀ K of exchange, with no outer waters", "methods_and_checks": ["Single points in def2-TZVPD and SMD water, with any CCSD(T) in a local approximation (DLPNO) and near its basis limit, on B3LYP-D4's structures and vibrations of the lowest forms that a learned potential proposed, at 25 °C. Each species' form was chosen by ωB97M-V, allowing for outer waters, and so needn't be its lowest without them, or in another method. We found too few measured constants of this sort to check it. As a rough guide, this is the check of our binding constants. Against 553 binding constants that were measured, or follow from measured constants, ωB97M-V's values with no outer waters were 9.3 powers of ten off on average (185% of their mean size), with a mean error of +9.3.", {"for": ["fluoride, as HF", "peroxide, as H₂O₂"], "about": "The local approximation can err more for a metal's oxo ions than for other species. On seven such reactions it was within 0.04 eV of canonical CCSD(T) for four, and off by 1.0, 2.2 and 2.3 powers of ten for the rest, the last being for HMnO₄'s pKa with no outer waters, which it puts at −2.0 against the canonical −4.3 (about 50% off)."}], "members": [{"member": "fluoride, as HF", "note": "[MoO₃F₂(H₂O)]²⁻ + HF ⇌ [MoO₂F₃(OH)]²⁻ + H₂O.", "ωB97M-V": 7.7, "PBE0-D3(BJ)": 6.8, "r²SCAN-D4": 7.5, "LC-ωPBE-D3(BJ)": 8.3, "CCSD(T)": 6.5}, {"member": "oxalate, as C₂H₂O₄", "note": "[MoO₂(C₂O₄)₂]²⁻ + C₂H₂O₄ ⇌ [MoO₂(C₂HO₄)₂(C₂O₄)]²⁻.", "ωB97M-V": -4.3, "PBE0-D3(BJ)": -4.6, "r²SCAN-D4": -4.3, "LC-ωPBE-D3(BJ)": -4.7}, {"member": "peroxide, as H₂O₂", "note": "[MoO₂(O₂)₂]²⁻ + H₂O₂ ⇌ [MoO(O₂)₃]²⁻ + H₂O.", "ωB97M-V": 1.7, "PBE0-D3(BJ)": 1.2, "r²SCAN-D4": 3.7, "LC-ωPBE-D3(BJ)": 1.0, "CCSD(T)": 3.0}], "agreement": {"margin": 0.5, "all methods": {"on_each_member's_sign": {"agree": 3, "disagree": 0}, "on_each_pair's_order": {"agree": 3, "disagree": 0}}, "PBE0-D3(BJ) against ωB97M-V": {"on_each_member's_sign": {"agree": 3, "disagree": 0}, "on_each_pair's_order": {"agree": 3, "disagree": 0}, "mean_difference": -0.567, "mean_absolute_difference_as_percent_of_the_mean_size": 12.4, "mean_absolute_difference_in_changes_between_members_as_percent_of_their_mean_size": 5.0}, "r²SCAN-D4 against ωB97M-V": {"on_each_member's_sign": {"agree": 3, "disagree": 0}, "on_each_pair's_order": {"agree": 3, "disagree": 0}, "mean_difference": 0.6, "mean_absolute_difference_as_percent_of_the_mean_size": 16.1, "mean_absolute_difference_in_changes_between_members_as_percent_of_their_mean_size": 18.3}, "LC-ωPBE-D3(BJ) against ωB97M-V": {"on_each_member's_sign": {"agree": 3, "disagree": 0}, "on_each_pair's_order": {"agree": 3, "disagree": 0}, "mean_difference": -0.167, "mean_absolute_difference_as_percent_of_the_mean_size": 12.4, "mean_absolute_difference_in_changes_between_members_as_percent_of_their_mean_size": 10.8}, "CCSD(T) against ωB97M-V": {"on_each_member's_sign": {"agree": 2, "disagree": 0}, "on_each_pair's_order": {"agree": 1, "disagree": 0}, "mean_difference": 0.05, "mean_absolute_difference_as_percent_of_the_mean_size": 26.6, "mean_absolute_difference_in_changes_between_members_as_percent_of_their_mean_size": 41.7}}}, {"quantity": "the product's shortest bond from the centre to that ligand, in Å", "methods_and_checks": ["B3LYP-D4 in C-PCM water, with no outer waters. Each species' form was chosen by ωB97M-V, allowing for outer waters, and so needn't be its lowest without them, or in another method."], "members": [{"member": "fluoride, as HF", "note": "In [MoO₂F₃(OH)]²⁻.", "B3LYP-D4": 1.977}, {"member": "oxalate, as C₂H₂O₄", "note": "In [MoO₂(C₂HO₄)₂(C₂O₄)]²⁻.", "B3LYP-D4": 1.997}, {"member": "peroxide, as H₂O₂", "note": "In [MoO(O₂)₃]²⁻.", "B3LYP-D4": 1.942}]}]}